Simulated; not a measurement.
{"material": "amorphous Ge₁₃Se₆₅Te₂₂", "family": "infrared chalcogenide glasses", "design": {"base": "Se", "second": "Ge", "second_percent": 13, "third": "Te", "third_percent": 22, "fourth": null, "fourth_percent": 0}, "nominal_atomic_percent": {"Ge": 13.0, "Se": 65.0, "Te": 22.0}, "method": "One cell of this glass, which learned potentials quenched from the melt and DFT then relaxed. One cell's values scatter about the glass's. The melts were cooled under a load, which was chosen to bring six trial glasses near their measured densities. So fast a quench leaves more disorder than a real glass has, and the composition may really crystallise or unmix. VASP then calculated the cells in r²SCAN+rVV10 at one k-point, without spin. A cell counts as relaxed if no force is over 0.15 eV/Å. A learned potential proposes how the ions follow a strain or a field, and directions in which it slides are pinned. That can leave one cell's modulus a fifth too high. The moduli are Voigt's averages, an upper bound. Neighbours are counted within 0.4 Å of the sum of their covalent radii but not across four-membered rings, and their means are over the atoms. The mean bond length averages each kind of bond's median. The formation energy is from the elements' crystals and molecules, whose runs had their own cutoff and k-meshes, with no correction. The electrons' responses are plain r²SCAN's. The spectrum is of independent electrons on a finer mesh, with the empty bands raised by HSE06's shift. Tauc's line is fitted where α is 100,000 to 400,000 per cm. The index is at 1550 nm, from that spectrum alone. The index leaves out the defects' absorption, below the Tauc gap or under 0.25 eV in r²SCAN. A nearly gapless cell's index can be a fifth from the others'.", "check_against_measurements": {"summary": "Against measurements on chalcogenide films and glasses, this method's mean error, and its root-mean-square error in a change, were: density 3% low and 4% (32 cases, and 1 with no value); Young's modulus 14% low and 20% (32 cases); index 7% high and 11% (18 cases); dielectric constant κ 4% high and 24% (8 cases, and 2 with no value); Tauc gap 22% low and 29% (27 cases). Over amorphous materials of all sorts, they were 1% high and 2% for 50 bond lengths, and 1% high and 13% for 53 coordination numbers. Between like materials the Tauc gap did no better than predicting no change. There were too few cases to judge dielectric constant κ. No formation energy or thermal conductivity was compared.", "properties": {"density": {"bar": "met", "least_change_taken_as_resolved": "10%"}, "Young's modulus": {"bar": "missed, with an error in a change of 20%, against a bar of 13% and 44% for predicting no change", "least_change_taken_as_resolved": "22%"}, "refractive index": {"bar": "missed, with an error in a change of 11%, against a bar of 3.5% and 22% for predicting no change", "least_change_taken_as_resolved": "13%"}, "mean bond length": {"bar": "missed, with an error in a change of 2.7% among films, against a bar of 2% and 22% for predicting no change", "least_change_taken_as_resolved": "4%"}, "mean coordination number": {"bar": "missed, with an error in a change of 13% (15% among films), against a bar of 10% and 69% for predicting no change", "least_change_taken_as_resolved": "17%"}}, "failed": {"Tauc gap, between like materials": "an error in a change of 29%, against a bar of 9% and 24% for predicting no change"}}, "atoms_in_the_cell": {"Ge": 13, "Se": 65, "Te": 22}, "density_g_per_cm3": 4.662, "youngs_modulus_gpa": 14.915, "mean_coordination": 2.28, "mean_bond_length_angstrom": 2.456, "formation_energy_ev_per_atom": -0.02, "bulk_modulus_gpa": 13.054, "shear_modulus_gpa": 5.694, "failures": [], "structure_from_the_learned_potential": {"cubic_cell_side_angstrom": 14.788, "positions_angstrom": {"Ge": [[12.029, 4.034, 4.155], [12.732, 6.963, 2.356], [8.487, 11.129, 3.8], [9.631, 9.605, 10.55], [3.057, 6.163, 5.371], [2.983, 8.479, 2.443], [8.105, 0.917, 9.462], [11.494, 11.209, 4.504], [5.544, 10.567, 2.964], [1.037, 6.437, 8.201], [7.875, 7.008, 8.753], [6.448, 5.159, 5.914], [10.878, 1.928, 7.498]], "Se": [[11.457, 14.481, 8.1], [6.699, 9.065, 8.442], [12.111, 4.098, 12.148], [13.319, 12.643, 3.91], [6.164, 1.188, 0.622], [12.227, 1.688, 4.262], [13.498, 12.162, 1.611], [4.984, 2.626, 9.231], [11.811, 9.671, 6.291], [4.453, 0.401, 2.054], [10.438, 11.293, 9.082], [13.89, 8.831, 3.282], [10.027, 4.589, 3.002], [3.883, 11.158, 12.138], [10.461, 6.896, 3.155], [6.732, 5.463, 10.034], [3.455, 11.693, 3.419], [10.069, 7.455, 9.641], [9.285, 2.918, 8.958], [9.66, 12.559, 5.272], [6.783, 2.856, 5.791], [8.415, 6.315, 6.538], [0.626, 1.575, 1.977], [10.367, 10.211, 2.635], [12.367, 0.408, 14.031], [1.902, 6.688, 1.337], [6.082, 6.104, 3.745], [13.806, 4.882, 2.832], [5.142, 8.793, 1.465], [6.398, 3.422, 1.15], [12.846, 3.262, 7.587], [12.531, 3.91, 14.449], [9.847, 6.206, 14.469], [6.208, 6.605, 13.594], [10.098, 1.624, 5.256], [12.855, 7.415, 0.02], [1.593, 4.606, 9.629], [3.265, 8.973, 12.777], [4.969, 12.419, 8.83], [4.499, 5.693, 7.229], [8.415, 2.824, 12.896], [0.086, 0.747, 8.974], [2.003, 1.427, 0.127], [7.615, 12.071, 13.422], [11.875, 5.003, 6.361], [7.07, 12.274, 2.275], [2.284, 14.181, 11.875], [3.041, 8.495, 4.838], [1.576, 0.892, 5.529], [1.986, 10.578, 1.9], [1.555, 12.156, 7.643], [9.455, 14.192, 10.791], [11.236, 2.164, 0.418], [3.684, 11.799, 6.892], [7.546, 0.1, 7.293], [10.627, 9.806, 12.707], [0.89, 5.465, 6.044], [13.779, 8.51, 5.568], [6.145, 1.264, 10.748], [3.634, 1.179, 7.966], [13.6, 7.001, 8.775], [6.871, 9.683, 4.751], [1.441, 14.664, 3.462], [12.777, 10.863, 9.286], [8.466, 14.272, 12.909]], "Te": [[7.103, 10.125, 10.752], [4.951, 7.227, 11.523], [12.563, 11.859, 11.703], [8.657, 8.343, 13.88], [11.466, 13.129, 0.361], [1.353, 5.772, 11.898], [1.235, 1.595, 11.077], [2.833, 8.344, 8.505], [14.232, 7.766, 11.126], [7.217, 12.398, 7.693], [0.009, 11.104, 13.001], [5.123, 12.353, 13.994], [12.635, 0.462, 10.208], [3.842, 3.407, 12.397], [1.126, 13.765, 14.102], [4.2, 1.888, 5.518], [3.946, 4.79, 3.355], [4.48, 4.692, 14.642], [0.514, 8.312, 14.575], [1.263, 10.325, 9.549], [5.533, 14.473, 4.294], [9.554, 4.818, 12.192]]}}, "structure_relaxed_by_dft": {"cubic_cell_side_angstrom": 14.682, "positions_angstrom": {"Ge": [[12.064, 3.908, 4.113], [12.685, 6.927, 2.383], [8.424, 10.945, 3.857], [9.455, 9.514, 10.528], [2.949, 6.233, 5.247], [2.891, 8.476, 2.274], [8.051, 0.939, 9.351], [11.465, 11.035, 4.608], [5.479, 10.474, 2.843], [0.965, 6.392, 8.143], [7.739, 7.06, 8.557], [6.398, 5.214, 5.668], [10.869, 1.865, 7.499]], "Se": [[11.383, 14.311, 8.201], [6.555, 9.126, 8.414], [11.773, 4.087, 11.942], [13.283, 12.47, 4.011], [6.64, 1.366, 0.785], [12.274, 1.554, 4.237], [13.347, 12.04, 1.703], [5.018, 2.696, 8.988], [11.759, 9.526, 6.42], [4.779, 0.314, 1.833], [10.275, 11.219, 9.108], [13.812, 8.773, 3.392], [10.018, 4.451, 3.038], [3.654, 10.849, 12.134], [10.445, 6.763, 3.273], [6.591, 5.391, 9.71], [3.405, 11.642, 3.206], [9.891, 7.397, 9.544], [9.272, 2.949, 8.893], [9.593, 12.35, 5.359], [6.82, 2.946, 5.549], [8.328, 6.435, 6.343], [0.084, 1.274, 2.054], [10.337, 10.014, 2.754], [12.096, 0.272, 14.01], [1.775, 6.71, 1.134], [5.908, 6.194, 3.517], [13.793, 4.838, 2.754], [5.101, 8.714, 1.317], [6.586, 3.51, 1.569], [12.881, 3.109, 7.541], [12.444, 3.854, 14.201], [9.687, 6.168, 14.553], [6.308, 6.446, 13.159], [10.161, 1.408, 5.258], [12.713, 7.492, 0.076], [1.636, 4.611, 9.589], [3.22, 8.648, 12.775], [4.88, 12.446, 8.683], [4.46, 5.688, 7.03], [8.141, 2.803, 12.808], [0.158, 14.459, 9.256], [1.784, 2.192, 0.576], [7.507, 12.009, 13.358], [11.905, 4.866, 6.335], [7.138, 12.096, 2.225], [2.866, 14.463, 12.16], [2.932, 8.555, 4.689], [1.608, 0.835, 5.431], [1.955, 10.558, 1.592], [1.544, 12.017, 7.231], [9.333, 14.13, 10.776], [11.173, 2.187, 0.463], [3.753, 11.729, 6.681], [7.539, 0.166, 7.152], [10.626, 9.535, 12.62], [0.835, 5.426, 5.965], [13.706, 8.343, 5.667], [6.019, 1.23, 10.525], [3.564, 1.34, 7.758], [13.431, 6.933, 8.781], [6.68, 9.579, 4.72], [1.284, 14.437, 3.408], [12.613, 10.834, 9.409], [8.154, 14.273, 12.797]], "Te": [[6.946, 10.095, 10.788], [4.798, 6.945, 11.171], [12.449, 11.978, 11.779], [8.668, 8.355, 13.883], [11.225, 12.957, 0.588], [1.002, 5.599, 11.872], [1.649, 1.36, 10.55], [2.749, 8.296, 8.385], [14.16, 7.806, 11.075], [7.158, 12.364, 7.592], [0.228, 11.638, 12.709], [4.997, 12.144, 13.904], [12.564, 0.238, 10.361], [4.044, 2.713, 13.097], [1.301, 14.5, 14.195], [4.215, 1.872, 5.281], [3.739, 4.884, 3.187], [4.791, 4.781, 14.584], [0.482, 8.408, 14.285], [1.187, 10.38, 9.271], [5.598, 14.324, 4.135], [9.268, 4.838, 12.226]]}}, "run_times": ["melt and quench on a learned NEP in LAMMPS, and an anneal on PET-MAD-S 1.6, 6 runs (100 atoms): 924 to 1,120 s each on 4 vCPUs (AMD EPYC).", "r²SCAN+rVV10 relaxation in VASP, 6 runs (100 atoms): 1,158 to 1,970 s each on 16 vCPUs (AMD EPYC, Intel Xeon).", "r²SCAN response to a field in VASP, 2 runs (100 atoms): 1,571 to 3,155 s each on 16 vCPUs (AMD EPYC, Intel Xeon).", "r²SCAN+rVV10 force constants in VASP, 2 runs (100 atoms): 659 to 856 s each on 16 vCPUs (AMD EPYC, Intel Xeon).", "r²SCAN+rVV10 elastic constants in VASP, 6 runs (100 atoms): 846 to 2,151 s each on 16 vCPUs (AMD EPYC, Intel Xeon).", "HSE06 levels in VASP, 4 runs (100 atoms): 193 to 366 s each on 16 vCPUs (AMD EPYC, Intel Xeon).", "r²SCAN optical spectrum in VASP, 4 runs (100 atoms): 591 to 999 s each on 16 vCPUs (AMD EPYC, Intel Xeon).", "r²SCAN response to a field in VASP, with no result, 2 runs: 9,592 to 11,521 s each on 16 vCPUs (AMD EPYC)."]}